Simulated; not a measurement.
{"formula": "CoPd2Se2", "space_group": "Ibam", "property": "magnetic moments under pressure", "method": {"name": "r²SCAN, from cells of slightly less and more volume with the shape and atoms relaxed, at 0 K", "program": "dft", "known_error": "In our tests of r²SCAN on three strongly magnetic metals, the net moment's fall with pressure was within 12% of the measured one in two of them, but three times too small in YFe₂, and in 29 crystals whose d ln m/d ln V was 1 or more, another meta-GGA found no magnetic order in half, and typically differed by a factor of two in the rest."}, "notes": ["The remaining notes are on the crystal's structure and ground state.", "r²SCAN can give a metal moments that are too large, or that the real one lacks, and can choose the wrong order.", "r²SCAN puts the magnetic metals Cr, Fe and Co too low in energy beside many of their compounds, so this crystal's energy above the hull may be too high."], "caution": "The crystal's structure or ground state is in some doubt; see the notes after the results.", "structure": {"cell": {"a": 6.036, "b": 10.611, "c": 5}, "sites": [["Co", "4a", 0, 0, 0.25], ["Pd", "8j", 0.122, 0.3868, 0], ["Se", "8j", 0.2122, 0.141, 0]], "relaxed_in": "r²SCAN", "starting_structure": "a calculated one from the Materials Project"}, "values": {"log_moment_slope_with_log_volume": 6.17, "hydrostatic_bulk_modulus_GPa": 108}, "ground_state": {"method": "r²SCAN", "program": "dft", "energy_above_hull_meV_per_atom": 62, "magnetic_order": "antiferromagnetic"}, "notes_on_the_results": {"notes": ["With 2% less and more volume (steps of 0.02 in ln V), and the shape and atoms relaxed, in the same magnetic order, the pressure changes by +2.29 and −2.04 GPa, which is a bulk modulus of 108 GPa. Each 1% of volume changes a by 0.36%, b by 0.39% and c by 0.25%.", "The integral of the spin density's size, which is 0.26 μB per atom, changes by −13.28% when squeezed and by +11.41% when stretched, so d ln m/d ln V is 6.17.", "The remaining notes are on the crystal's structure and ground state.", "A non-collinear magnetic order, of which none was calculated, is likely to be lower.", "In its magnetic order, a distortion shifts atoms by up to 0.01 Å, which is averaged out in the structure that is given."]}, "run_times": {"this_property": ["r²SCAN relaxation in a fixed cell, 9 runs (20 atoms, 320 k-points, spin-polarised): from 2.1 min (2 steps) to 2.5 min (4 steps) on 16 vCPUs (AMD EPYC), summing to 21 min."]}}